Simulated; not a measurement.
{"formula": "Ba4CaLa3Te8", "space_group": "R-3m", "property": "electric field gradients and quadrupole couplings", "method": {"name": "r²SCAN+rVV10", "program": "dft", "known_error": "In our tests on 74 crystals, 83 quadrupole couplings of various elements lay typically 10% from the measured ones, and within 25% four times in five, though small ones can be far off."}, "notes": ["The gradients are for atoms at rest. Vzz is the tensor's principal value of largest size. A coupling is the size of eQVzz/h, for the isotope's tabulated quadrupole moment Q (Stone, IAEA, INDC(NDS)-0833, 2021). A site's number counts its element's sites in the structure's order.", "Spin–orbit coupling is left out, which can move the gradients at and beside Te. In our tests it moved some heavy elements' by next to nothing, and Bi's in Bi₂Se₃ by over half."], "caution": "Some of these results are doubtful; see the notes after them.", "structure": {"cell": {"a": 9.402, "c": 23.531}, "sites": [["Ba", "3a", 0, 0, 0], ["Ba", "9e", 0.5, 0, 0], ["Ca", "3b", 0, 0, 0.5], ["La", "9d", 0.5, 0, 0.5], ["Te", "6c", 0, 0, 0.2435], ["Te", "18h", 0.165, 0.835, 0.5758]], "relaxed_in": "r²SCAN+rVV10", "starting_structure": "a calculated one from the Alexandria database"}, "values": {"sites": {"Ba1": {"Vzz_1e21_V_per_m2": -1.94, "asymmetry": 0.0, "isotope": "137Ba", "quadrupole_coupling_size_MHz": 11.1, "highest_NQR_line_MHz": 5.55}, "Ba2": {"Vzz_1e21_V_per_m2": -2.03, "asymmetry": 0.15, "isotope": "137Ba", "quadrupole_coupling_size_MHz": 11.6, "highest_NQR_line_MHz": 5.81}, "Ca": {"Vzz_1e21_V_per_m2": 0.13, "asymmetry": 0.0, "isotope": "43Ca", "quadrupole_coupling_size_MHz": 0.125, "highest_NQR_line_MHz": 0.027}, "La": {"Vzz_1e21_V_per_m2": 1.07, "asymmetry": 0.4, "Vzz_axis": "at 49° to its shortest bond (to Te)", "isotope": "139La", "quadrupole_coupling_size_MHz": 5.35, "highest_NQR_line_MHz": 1.13}, "Te1": {"Vzz_1e21_V_per_m2": null}, "Te2": {"Vzz_1e21_V_per_m2": 1.85, "asymmetry": 0.07}}}, "ground_state": {"method": "r²SCAN+rVV10", "program": "dft", "energy_above_hull_meV_per_atom": 31, "magnetic_order": "none"}, "notes_on_the_results": {"notes": ["In 10²¹ V/m², Vzz comes out as −0.21 (asymmetry 0.00) at Te1. That isn't given as a value, since it changes much with the k-points.", "At La, a coarser mesh of k-points changes the gradient by 7%.", "At Ba1, Ba2, Ca and Te2, a coarser mesh of k-points may change the gradient by up to a quarter, or by 0.04 × 10²¹ V/m² where it is small."]}, "run_times": {"this_property": ["r²SCAN+rVV10 single point with electric field gradients, 2 runs (16 atoms): 10 s (196 k-points) and 44 s (7×7×7 k-mesh) on 16 vCPUs."]}}